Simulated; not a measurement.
{"formula": "Tl3Ac2PuSe6", "space_group": "C2/m", "property": "relaxed structure and formation energy", "method": {"name": "r²SCAN+rVV10", "program": "dft", "known_error": "On compounds of Pa to Cm in our tests, with or without rVV10, it missed over 50 measured formation enthalpies by 0.07 to 0.08 eV per atom and 147 volumes by 2.2% on average."}, "notes": ["A learned potential took the relaxation's first steps, and DFT finished it. No distortion of lower symmetry was looked for, except any that an order of spins or orbitals brings, so the crystal may be unstable against one.", "The hull is built from a list of measured and predicted phases of these elements, in the same method. Most of those were relaxed by a learned potential and then loosely by DFT, which in a few left the potential's cell as it was.", "In our tests the cohesive energies of Th to Cm missed by up to 1 eV per atom.", "Without spin–orbit coupling, which lowers free atoms of Tl, Pb, Bi and Po, the cohesive energy is too high.", "The density takes Pu's mass number as 244.", "A label such as Tl1 counts that element's sites, in the structure's order.", "The formation energy is relative to hcp Tl, fcc Ac, distorted δ-Pu (not its usual form, antiferromagnetic in r²SCAN+rVV10, unlike the real metal) and trigonal Se.", "Our list of phases has no other structure of this formula, so none was compared.", "A partly filled 5f shell has several states in r²SCAN, and a calculation can end in one that is up to 0.1 eV per atom above the lowest, with another gap and another ranking of the magnetic orders.", "The moments on plutonium are the spins alone, without the orbital moment, which opposes the spin and is usually as large or larger. The real moments on plutonium, and their order, may be quite different, or they may vanish. With five 5f electrons plutonium's real moment is about 1 μB at most, and with six it is zero, so a larger spin here doesn't mean a larger real moment.", "Actinium and plutonium have no stable isotopes, so this crystal is radioactive.", "r²SCAN+rVV10 can choose the wrong magnetic order, or give one to a crystal that really has none."], "caution": "Some of these results are doubtful; see the notes after them.", "values": {"formation_energy_eV_per_atom": -1.552, "energy_above_hull_meV_per_atom": 26, "cohesive_energy_eV_per_atom": 4.44, "band_gap_eV": 0.97, "gap_is_direct": false, "least_direct_gap_eV": 0.99, "density_g_per_cm3": 7.6, "volume_Å3_per_atom": 32.5, "magnetic_order": "ferromagnetic", "kind_of_order_is_decided_in_this_method": false, "net_moment_μB_per_formula_unit": 5.0, "dimensions_of_bonding": 3, "is_polar": false, "nearest_neighbours_Å": {"Pu–Se": 2.95, "Ac–Se": 3.1, "Tl–Se": 3.3}, "neighbours": {"Tl1": "6 Se (4 at 3.31 and 2 at 3.42 Å) [TlSe₆ octahedron, angles 80 to 100°]", "Tl2": "6 Se (2 at 3.30, 2 at 3.31 and 2 at 3.44 Å) [TlSe₆ octahedron, angles 80 to 98°]", "Ac": "6 Se (4 at 3.10 and 2 at 3.11 Å) [AcSe₆ octahedron, angles 82 to 95°]", "Pu": "6 Se (4 at 2.95 and 2 at 2.97 Å) [PuSe₆ octahedron]", "Se1": "1 Pu at 2.97 Å, 2 Ac at 3.11 Å and 3 Tl (2 at 3.30 and 1 at 3.42 Å)", "Se2": "1 Pu at 2.95 Å, 2 Ac at 3.10 Å and 3 Tl (2 at 3.31 and 1 at 3.44 Å)"}, "lowest_mixture_of_other_formulas": [{"formula": "TlAc5Se8", "space_group": "I-4", "share_of_atoms": 0.467, "formation_energy_eV_per_atom": -2.203, "structure_is_by_analogy": true}, {"formula": "TlPuSe2", "space_group": "R-3m", "share_of_atoms": 0.333, "formation_energy_eV_per_atom": -1.394, "structure_is_from": "Alexandria"}, {"formula": "Tl2Se", "space_group": "P3", "share_of_atoms": 0.2, "formation_energy_eV_per_atom": -0.424, "structure_is_by_analogy": true}], "energy_above_that_mixture_meV_per_atom": 26}, "structure": {"cell": {"a": 7.694, "b": 13.37, "c": 8.009, "beta": 108.77}, "sites": [["Tl", "2a", 0, 0, 0], ["Tl", "4g", 0, 0.3327, 0], ["Ac", "4h", 0, 0.1665, 0.5], ["Pu", "2d", 0, 0.5, 0.5], ["Se", "4i", 0.2549, 0, 0.72], ["Se", "8j", 0.2309, 0.3406, 0.7157]], "relaxed_in": "r²SCAN+rVV10", "before_relaxation": {"source": "a calculated one from the Alexandria database", "space_group": "C2/m", "cell": {"a": 7.762, "b": 13.437, "c": 8.097, "beta": 108.63}, "sites": [["Tl", "2a", 0, 0, 0], ["Tl", "4g", 0, 0.3333, 0], ["Ac", "4h", 0, 0.1666, 0.5], ["Pu", "2d", 0, 0.5, 0.5], ["Se", "4i", 0.2542, 0, 0.7159], ["Se", "8j", 0.2297, 0.3412, 0.7124]]}}, "notes_on_the_results": {"notes": ["Through its 6 Se, each Tl shares edges with 6 Tl, 4 Ac and 2 Pu, and corners with 4 Ac and 2 Pu. Through its 6 Se, Ac shares edges with 6 Tl, 3 Ac and 3 Pu, and corners with 6 Tl. Through its 6 Se, Pu shares edges with 6 Tl and 6 Ac, and corners with 6 Tl.", "The magnetic order is undecided, since the states that were compared may fill their orbitals differently.", "The band gap is indirect, from the zone-boundary point k = (0.5, 0.5, 0) to a point near k = (0.39, 0, −0.53). Both edges of the gap belong to the majority spin. The least direct gap within one spin lies at the zone-boundary point k = (0.5, 0.5, 0). r²SCAN puts the filled 5f levels of plutonium too high and the empty ones too low, so the real gap may be much wider than r²SCAN's. The calculation leaves out spin–orbit coupling, which may narrow or close its gap. In our tests on 202 insulators with thallium, it took 0.15 eV off the gap in the median, and up to 1.0. Here k is in the reciprocal axes of the conventional cell.", "Its bands and formation energy have no values with spin–orbit coupling, since the further runs for that didn't find the crystal's gap again, even without the coupling. In r²SCAN+rVV10 their gaps are 0.78 eV with it and 0.91 eV without it, on their own k-mesh."]}, "run_times": {"relaxation_and_ground_state": ["The learned potential PET-OMat, first guess at the structure, which DFT may not use (12 atoms): 12 s on 4 vCPUs (AMD EPYC).", "r²SCAN+rVV10 single point (12 atoms, 3×3×3 k-mesh, spin-polarised): 5.2 min on 4 vCPUs (Intel Xeon).", "r²SCAN+rVV10 single point, 7 runs (spin-polarised): from 44 s (12 atoms, 4×4×4 k-mesh, light settings) to 2.4 min (12 atoms, 128 k-points) on 16 vCPUs (Intel Xeon), summing to 12 min.", "r²SCAN+rVV10 single point, 2 runs (24 atoms, spin-polarised): 11 min (32 k-points, light settings) and 23 min (60 k-points) on 32 vCPUs (Intel Xeon).", "r²SCAN+rVV10 relaxation, 2 runs (12 atoms, spin-polarised): 3.8 min (108 k-points, 2 steps) and 9.4 min (60 k-points, 6 steps) on 16 vCPUs (Intel Xeon).", "r²SCAN+rVV10 relaxation, 2 runs (24 atoms, spin-polarised): 72 min (60 k-points, 2 steps) and 4.2 h (32 k-points, 15 steps) on 32 vCPUs (Intel Xeon).", "r²SCAN+rVV10 relaxation, with its SCF unconverged, 2 runs (24 atoms, spin-polarised): 5.9 min (32 k-points) and 23 min (60 k-points, 3 steps) on 16 vCPUs (Intel Xeon).", "r²SCAN+rVV10 single point with band energies, 4 runs (12 atoms, spin-polarised): from 89 s (40 k-points, bands at 14 k-points) to 4.7 min (108 k-points, bands at 11 k-points) on 16 vCPUs (Intel Xeon), summing to 11 min.", "r²SCAN+rVV10+SOC single point with band energies, 2 runs (12 atoms, 40 k-points): 13 min (bands at 14 k-points) and 29 min (with a search for the band edges over many further k-points) on 16 vCPUs (Intel Xeon).", "Together these used 220 vCPU-hours."]}}